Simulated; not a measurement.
{"formula": "Na2CaCdF6", "space_group": "P2_1/c", "property": "band gap", "method": {"name": "HSE06, without phonons or spin–orbit coupling, but for the values that name the coupling", "program": "dft"}, "notes": ["Coordinates of k are in the reciprocal axes of the conventional cell."], "structure": {"cell": {"a": 5.718, "b": 5.945, "c": 10.034, "beta": 124.42}, "sites": [["Na", "4e", 0.2623, 0.0557, 0.7517], ["Ca", "2a", 0, 0, 0], ["Cd", "2d", 0.5, 0, 0.5], ["F", "4e", 0.1138, 0.0803, 0.2505], ["F", "4e", 0.2546, 0.6841, 0.0738], ["F", "4e", 0.3931, 0.1843, 0.0708]], "relaxed_in": "r²SCAN", "starting_structure": "a calculated one from the Alexandria database"}, "values": {"band_gap_eV": 6.96, "gap_type": "indirect", "valence_top_at": "zone-boundary point k = (0.5, 0, 0)", "conduction_bottom_at": "Γ", "least_direct_gap_eV": 7.14, "least_direct_gap_at": "Γ", "band_gap_with_spin_orbit_eV": 6.95}, "ground_state": {"method": "r²SCAN", "program": "dft", "energy_above_hull_meV_per_atom": 49, "band_gap_eV": 5.59, "magnetic_order": "none"}, "notes_on_the_results": {"notes": ["The gap with spin–orbit coupling is HSE06's, less the 0.01 eV that the coupling takes from the gap in r²SCAN on this structure."], "on_the_method": {"known_error": "In our tests on 19 halides to which it gave over 6 eV, HSE06 was 2 eV narrower than the measured gap on average."}}, "run_times": {"this_property": ["HSE06 single point with band energies (20 atoms, 24 k-points, bands at 6 k-points): 29 s on 16 vCPUs (Intel Xeon).", "r²SCAN+SOC single point with band energies (20 atoms, 36 k-points, with a search for the band edges over many further k-points): 25 s on 16 vCPUs (Intel Xeon).", "Together these used 14 vCPU-minutes.", "Of these, the runs added for a study of the band edges with spin–orbit coupling (methods run: r²SCAN+SOC) used 6.7 vCPU-minutes.", "A calculation may also rest on runs that weren't added for it."]}}